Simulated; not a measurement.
{"formula": "CaLaMg2Co", "space_group": "P4/mmm", "property": "magnetocrystalline anisotropy and orbital moments", "method": {"name": "r²SCAN with spin–orbit coupling, in the projected form, by second variation, summed by tetrahedra", "program": "dft", "known_error": "On 20 ferromagnetic metals in our tests, given their measured structures and orders, it had the measured easy direction for 16 and the anisotropy constant within a factor of two for 10, but another order can reverse its sign. r²SCAN has no unique form for spins that can tilt. On 60 random magnets with small cells, in the DFT code but with smearing, older PAW data and coarser k-meshes, the spin–orbit part in its multicollinear form, which we trust less, differed from the projected form's by a median of 21%, and had the other sign for 6. In the projected form, second variation came within 10% of self-consistent runs for 56 of the 58 of those that had both."}, "notes": ["The anisotropy is for 0 K, and includes the dipolar energy. We haven't tested the orbital moments against measurements.", "The remaining notes are on the crystal's structure and ground state.", "r²SCAN puts the magnetic metals Cr, Fe and Co too low in energy beside many of their compounds, so one that has been made can seem unstable, most of all where that element is among its competing phases.", "r²SCAN can give a metal moments that are too large, or that the real one lacks, and can choose the wrong order."], "structure": {"cell": {"a": 5.244, "c": 4.963}, "sites": [["Ca", "1a", 0, 0, 0], ["La", "1c", 0.5, 0.5, 0], ["Mg", "2e", 0, 0.5, 0.5], ["Co", "1d", 0.5, 0.5, 0.5]], "relaxed_in": "r²SCAN", "starting_structure": "a calculated one from the Alexandria database"}, "values": {"anisotropy_constant_MJ_per_m3": 0.11, "anisotropy_energy_meV_per_magnetic_atom": 0.091, "easy_axis": "c", "direction_is_clear_of_the_k_point_error": true, "orbital_moments_μB": {"spins along c": {"Co": 0.06}, "spins along a": {"Co": 0.033}}}, "ground_state": {"method": "r²SCAN", "program": "dft", "energy_above_hull_meV_per_atom": 122, "magnetic_order": "antiferromagnetic"}, "notes_on_the_results": {"notes": ["In the calculated order, spins are opposed in all of the Co–Co pairs at 4.96 Å and in all at 5.24 Å. The real crystal's pattern can be another.", "Spin–orbit coupling is added to the collinear state by second variation. In r²SCAN the spin moments within atomic spheres are Co ±0.85 μB.", "The easy axis is c. Spins at right angles to it, along a, cost 0.091 meV per magnetic atom more, so K = 0.107 MJ/m³, to within about 0.008 from the k-points and how they are summed.", "In meV per magnetic atom, the energy along a less that along c is made of +0.077 from spin–orbit coupling in second variation with smearing, +0.014 from removing the smearing and +0.000 from the dipolar fields between the atoms (without a sample's shape). Half the change in each element's spin–orbit energy is Ca +0.002, La +0.010, Mg +0.000, Co +0.060. That splits what two elements cause together equally between them, and would add up to the first part if second order were exact.", "Orbital moments are means over a site's atoms, projected on orthogonalised (Löwdin) atomic orbitals, in second variation, and positive where parallel to the atom's spin.", "The dipolar part is summed over the spin density of the run without spin–orbit coupling. It leaves out each atom's field on itself, taking an atom to be all the points that lie nearest to it. With touching spheres as the atoms, it would be −0.001 meV per magnetic atom, in place of +0.000.", "In its projected form, r²SCAN sees the spin density only along the direction that is being tested, so a tilt of the spins away from that direction has no exchange field.", "The finest k-mesh has 1,000 points. The directions' energies are summed on it by tetrahedra, which have no smearing but converge more slowly with the k-mesh. The density, the spin and orbital moments and the elements' shares have a Gaussian smearing of 0.1 eV. The PAW data and the cutoff, of 561 eV, are the defaults of the DFT code."]}, "run_times": {"this_property": ["r²SCAN single point (10 atoms, 5×5×5 k-mesh, spin-polarised): 16 s on 4 vCPUs (Intel Xeon).", "NumPy and SciPy, dipolar sum over the spin density: 5 s on 4 vCPUs (Intel Xeon).", "r²SCAN single point with force-theorem magnetic anisotropy, continued from the converged state (10 atoms, 5×5×5 k-mesh, 10×10×10 k-mesh for the non-self-consistent bands, spin-polarised): 2.5 min on 4 vCPUs (Intel Xeon).", "Together these used 11 vCPU-minutes."]}}